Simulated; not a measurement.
{"formula": "NbVW6", "space_group": "Cmmm", "property": "relaxed structure and formation energy", "method": {"name": "r²SCAN", "program": "our DFT code", "known_error": "On alloys and other crystals with few anions or none in our tests, it missed measured formation enthalpies by 0.05 eV per atom and volumes by 1.5% on average. Its competing phases and elements may have used any of our builds. Put on one zero, their energies agreed within 0.13 meV per atom in nine of ten, but about one magnetic run in fifty ended in another state."}, "notes": ["A learned potential took the relaxation's first steps, and DFT finished it. No distortion of lower symmetry was looked for, except any that an order of spins or orbitals brings, so the crystal may be unstable against one.", "The values with spin–orbit coupling rest on a further run, with no atom moved. All the others leave it out. In our tests on six compounds, our DFT code and VASP differed by 0.01 eV per atom on average in the coupling's effect on the formation energy.", "The hull is built from a list of measured and predicted phases of these elements, in the same method. Most of those were relaxed by a learned potential and then loosely by DFT, which in a few left the potential's cell as it was.", "In our tests the cohesive energies of 22 transition metals missed by 0.4 eV per atom on average, and a compound carries its elements' errors in proportion.", "The states at the Fermi level are averaged over about 0.1 eV.", "A label such as W1 counts that element's sites, in the structure's order.", "The formation energy is relative to bcc Nb, bcc V and bcc W."], "caution": "Some of these results are doubtful; see the notes after them.", "structure": {"cell": {"a": 6.313, "b": 8.95, "c": 4.468}, "sites": [["Nb", "2a", 0, 0, 0], ["V", "2b", 0.5, 0, 0], ["W", "4e", 0.25, 0.25, 0], ["W", "4h", 0.2547, 0, 0.5], ["W", "4j", 0, 0.2514, 0.5]], "relaxed_in": "r²SCAN", "before_relaxation": {"source": "a calculated one from the Alexandria database", "space_group": "Cmmm", "cell": {"a": 6.35, "b": 8.98, "c": 4.499}, "sites": [["Nb", "2a", 0, 0, 0], ["V", "2b", 0.5, 0, 0], ["W", "4e", 0.25, 0.25, 0], ["W", "4h", 0.255, 0, 0.5], ["W", "4j", 0, 0.2514, 0.5]]}}, "values": {"formation_energy_eV_per_atom": -0.056, "energy_above_hull_meV_per_atom": 21, "cohesive_energy_eV_per_atom": 7.42, "band_gap_eV": 0.0, "states_at_fermi_level_per_eV_per_atom": 0.38, "unenhanced_sommerfeld_coefficient_mJ_per_K2_per_mol_of_atoms": 0.9, "density_g_per_cm3": 16.4, "volume_Å3_per_atom": 15.78, "magnetic_order": "none", "formation_energy_with_spin_orbit_eV_per_atom": -0.045, "band_gap_with_spin_orbit_eV": 0.0, "states_at_fermi_level_with_spin_orbit_per_eV_per_atom": 0.36, "dimensions_of_bonding": 3, "is_polar": false, "nearest_neighbours_Å": {"W–W": 2.71, "V–W": 2.72, "Nb–W": 2.74}, "neighbours": {"Nb": "12 W (4 at 2.74, 4 at 2.75 and 4 at 3.17 Å) and 2 V at 3.16 Å", "V": "12 W (4 at 2.72, 4 at 2.74 and 4 at 3.15 Å) and 2 Nb at 3.16 Å", "W1": "10 W (4 at 2.74 and 6 at 3.16 Å), 2 Nb at 2.74 Å and 2 V at 2.74 Å", "W2": "10 W (4 at 2.71 to 2.77 and 6 at 3.10 to 3.22 Å), 2 V at 2.72 Å and 2 Nb at 2.75 Å", "W3": "10 W (8 at 2.71 to 2.77 and 2 at 3.16 Å), 2 V at 3.15 Å and 2 Nb at 3.17 Å"}, "lowest_mixture_of_other_formulas": [{"formula": "NbW3", "space_group": "Fm-3m", "share_of_atoms": 0.5, "formation_energy_eV_per_atom": -0.062, "structure_is_by_analogy": true}, {"formula": "VW3", "space_group": "Fm-3m", "share_of_atoms": 0.5, "formation_energy_eV_per_atom": -0.092, "structure_is_from": "the Materials Project"}], "energy_above_that_mixture_meV_per_atom": 21}, "notes_on_the_results": {"notes": ["Another structure of this formula, one from OQMD in space group P4/mmm, lies 9 meV per atom below the crystal. That structure has a formation energy of −0.065 eV per atom and 15.8 Å³ per atom, and is listed with 8 atoms in its primitive cell. On its own mesh of k-points, that structure's gap is zero in r²SCAN.", "No lower state came from starting with parallel or opposed spins."]}, "run_times": {"relaxation_and_ground_state": ["The learned potential PET-OMat, first guess at the structure, which DFT may not use (8 atoms): 13 s on 4 vCPUs (AMD EPYC).", "Our DFT code, r²SCAN single point, 8 runs (8 atoms): from 6 s (240 k-points, light settings) to 17 s (672 k-points) on 4 vCPUs (AMD EPYC), summing to 83 s.", "Our DFT code, r²SCAN single point, 5 runs (16 atoms, spin-polarised, light settings): from 12 s (144 k-points) to 17 s (128 k-points) on 16 vCPUs (AMD EPYC), summing to 73 s.", "Our DFT code, r²SCAN relaxation, 2 runs (8 atoms, 5 steps): 7 s (288 k-points) and 11 s (672 k-points) on 16 vCPUs.", "Our DFT code, r²SCAN single point with band energies (8 atoms, 441 k-points, bands at 283 k-points): 9 s on 16 vCPUs (AMD EPYC).", "Our DFT code, r²SCAN single point with density of states (8 atoms, 216 k-points, 1,728-point k-mesh for the density of states): 8 s on 16 vCPUs (AMD EPYC).", "Our DFT code, r²SCAN+SOC single point with density of states (8 atoms, 216 k-points, 1,728-point k-mesh for the density of states): 30 s on 16 vCPUs (AMD EPYC).", "Together these used 43 vCPU-minutes."]}}